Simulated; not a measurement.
{"formula": "Zr3O3N2", "space_group": "Cmc2_1", "property": "second-order optical susceptibility", "method": {"name": "r²SCAN perturbation theory to third order, for the electrons at low frequency with the ions held", "program": "The DFT code, with our own scripts for the figures over directions", "known_error": "In our tests on 17 crystals with gaps over 1.5 eV in r²SCAN, a main entry was typically 15% from the one measured with infrared light and at worst 3 times it, in NaNO₂, and small entries were far rougher."}, "notes": ["The response has local fields but no excitons, and keeps r²SCAN's own gap, which is about 3.3 eV on its k-mesh, though a mesh can miss the band edges.", "d is half of χ⁽²⁾, in Voigt's notation with x, y and z along a, b and c. Symmetry, and Kleinman's at low frequency, gives the entries that aren't listed, and all change sign in the inverted crystal.", "A powder's d is Kurtz and Perry's root mean square over orientations, which ignores phase matching. The largest d is a size, without its sign.", "Miller's ratio is the powder's d over the cube of the mean linear susceptibility.", "The remaining notes are on the crystal's structure and ground state.", "The gap in r²SCAN is typically 20 to 30% too narrow, by our tests."], "structure": {"cell": {"a": 3.966, "b": 10.741, "c": 10.794}, "sites": [["Zr", "4a", 0, 0.1352, 0], ["Zr", "4a", 0, 0.1372, 0.3839], ["Zr", "4a", 0, 0.1841, 0.69], ["O", "4a", 0, 0.0433, 0.822], ["O", "4a", 0, 0.245, 0.1793], ["O", "4a", 0, 0.308, 0.5203], ["N", "4a", 0, 0.048, 0.5524], ["N", "4a", 0, 0.2924, 0.8636]], "relaxed_in": "r²SCAN", "starting_structure": "a calculated one from the Materials Project"}, "values": {"powder_d_pm_per_V": 4.42, "largest_d_with_pump_and_harmonic_polarised_alike_pm_per_V": 6.47, "light_polarised_for_that_d": "at θ = 60° from z and φ = 0° from x", "d_pm_per_V": {"d31": -6.4, "d33": 5.79, "d32": 1.53}, "refractive_indices_for_light_polarised": {"along a": 2.263, "along b": 2.395, "along c": 2.339}, "miller_ratio_pm_per_V": 0.05}, "ground_state": {"method": "r²SCAN", "program": "dft", "energy_above_hull_meV_per_atom": 67, "magnetic_order": "none"}, "notes_on_the_results": {"notes": ["The remaining notes are on the crystal's structure and ground state.", "Another structure of this formula, one from the Materials Project in space group Cm, lies 64 meV per atom below the crystal."]}, "run_times": {"this_property": ["r²SCAN DFPT Raman tensors and χ⁽²⁾ with their ground state (16 atoms, 12 k-points, 48-point k-mesh for the density and further k-points of its own for the field's response): 80 s on 16 vCPUs (AMD EPYC)."]}}